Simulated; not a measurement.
{"material": "amorphous SiO₂/largely crystalline HfO₂ with an oxide layer of 75% Lu and 25% P", "family": "dipole layers between amorphous silica and largely crystalline hafnia", "design": {"dopant": "Lu", "codopant": "P", "share": 25}, "added_cations_1e14_per_cm2": {"Lu": 5.44, "P": 1.81}, "method": "Learned potentials made this structure. NEP89 quenched the two films, and PET-MAD relaxed them, and then, with every mass set to 25 u, melted the middle of the stack at 5000 K, held it at 3200 K for 4.5 ps, cooled it to 1400 K in 9 ps and then to 100 K, and relaxed it. r²SCAN at 500 eV (PAW, Γ point, dipole correction) then relaxed it for up to 12 steps, towards 0.12 eV/Å. Atoms tagged 0 stayed where the potentials put them, and those tagged 2 moved as one body. The undoped stacks' and crystalline oxides' values were calculated beforehand in the DFT code, with the same PAW files. A threshold shift is the vacuum step of a blank, which is the same stack with a layer of HfO₂, less this stack's. In trials with P alone, no chain of bonds joined the silica to the hafnia in 3 of 16 cells. The shift of such a cell is that of two separate faces with the oxide between them, and not of a bonded gate stack.", "check_against_measurements": "This method missed its check: for six elements, differences between mean shifts were 0.32 V off, where 0.25 was allowed and predicting no change gives 0.44. That supports a large change's direction, and not its size. The other quantities are unchecked. No measured shift was compared for Lu. No measured shift was compared for P.", "limits": "There is no silicon channel, gate metal or fixed charge, and the layer was put at the interface by hand. The potentials have no explicit long-range electrostatics. PET-MAD's energies favour large dipoles more than r²SCAN's do, so it probably exaggerates differences between layers. The slab's free faces can set its gap. The melt's height is fixed by an assumed volume for each oxide, which the added thickness mostly repeats.", "note": "This is one small glass. Its step scatters from glass to glass by 0.6 to 1.2 V, depending on the layer, so only the mean of many is a prediction. A state's shares are as the DFT code divides it among the atoms, and another division would give other shares.", "zero_of_the_shifts": "The blank only adds HfO₂ to HfO₂, which should shift nothing, yet its vacuum step lies 0.26 ± 0.05 V from that of the stack with no layer, for an unknown cause. So the zero of these shifts is unsure by about that much, and those from the blank were mostly more negative than the measured ones.", "threshold_shift_of_all_cells_V": {"mean": -0.301, "standard_error": 0.088, "cells": 125, "mean_from_the_stack_with_no_layer": -0.046}, "r2SCAN": {"vacuum_step_hafnia_less_silica_eV": -0.388, "slab_gap_eV": 3.642, "highest_filled_state_shares": {"O": 0.9, "Si": 0.02, "Hf": 0.0, "Lu": 0.07, "P": 0.0}, "lowest_empty_state_shares": {"O": 0.62, "Si": 0.37, "Hf": 0.0, "Lu": 0.01, "P": 0.0}, "threshold_shift_V": -1.474, "largest_force_left_eV_per_angstrom": 0.119, "dopants": {"Lu": {"effective_coordination_number": 5.12, "oxygen_bond_angstrom": 2.181, "share_of_its_oxygens_on_Si": 0.42, "share_of_its_oxygens_on_Hf": 0.5}, "P": {"effective_coordination_number": 3.95, "oxygen_bond_angstrom": 1.538, "share_of_its_oxygens_on_Si": 0.25, "share_of_its_oxygens_on_Hf": 0.38}}, "Si_O_Si_bridges": 41, "oxygens_on_one_Si": 13, "O_O_bonds": 0}, "structure_from_the_learned_potentials": {"cell_angstrom": [10.5, 10.5, 29.0], "elements": "O O O O Si O Si O O O O O Si O O Si Si Si O Si Si O O O Si O Si O O Si O O O Si O O O O O Si Si O O Si O O O O O Si Si O O O O O O Si Si O Si O O O Si Si O O Si O O Si O Hf Hf O O O O O O O O O O O O Hf O O Hf Hf O O O Hf Hf O O Hf O Hf Hf O Hf Hf Hf Hf O O Hf O Hf O O O O O O O O O O Hf O O O O Hf Hf Hf Hf O O O O Hf O Hf O O Hf O O O O Lu O O P Lu Lu O O O O O P Lu O Lu O Lu O O O", "tags": "0100111100100001010001101111000100100000111011001000101111110001101011012121122222111221122212221112111211211122221211112111212221121222222121111111111111111111111111", "positions_angstrom": [[7.958, 3.794, 7.434], [6.196, 8.669, 9.811], [5.118, 6.359, 5.134], [9.864, 5.05, 5.883], [2.902, 9.657, 9.374], [0.754, 2.806, 9.48], [3.079, 4.231, 10.761], [7.905, 0.709, 12.668], [9.252, 0.925, 7.585], [0.346, 1.408, 5.452], [4.524, 4.078, 11.431], [6.62, 9.999, 7.448], [1.799, 3.466, 8.396], [5.679, 4.941, 7.223], [5.818, 0.955, 5.275], [2.413, 7.684, 13.857], [1.825, 1.175, 6.13], [1.688, 4.956, 14.776], [1.164, 7.209, 6.341], [4.845, 2.131, 5.825], [5.746, 4.946, 5.59], [6.229, 3.528, 9.445], [6.924, 2.791, 11.66], [1.703, 10.051, 6.135], [1.43, 1.834, 10.61], [6.093, 9.829, 13.884], [7.788, 6.381, 11.518], [6.496, 5.502, 11.096], [5.318, 7.782, 7.463], [0.31, 5.913, 6.915], [3.46, 8.271, 5.789], [2.339, 2.924, 11.384], [8.858, 8.914, 8.614], [5.643, 9.071, 8.397], [2.989, 8.476, 10.552], [2.117, 8.838, 8.214], [7.311, 4.863, 5.125], [4.976, 3.59, 5.074], [1.847, 2.175, 7.418], [2.095, 8.552, 6.615], [9.572, 7.513, 9.236], [1.681, 8.609, 14.969], [5.642, 0.451, 11.319], [9.296, 1.217, 5.956], [8.856, 5.369, 12.078], [3.162, 3.882, 9.143], [4.357, 10.012, 8.715], [9.771, 6.56, 7.94], [8.415, 7.009, 10.168], [6.4, 3.652, 7.907], [5.002, 7.804, 5.863], [8.697, 2.614, 5.38], [0.502, 7.588, 10.041], [8.28, 0.032, 5.406], [7.896, 0.74, 9.905], [7.518, 2.645, 17.523], [2.473, 5.77, 10.782], [8.38, 10.454, 8.601], [7.048, 1.176, 11.357], [1.505, 7.497, 12.502], [6.719, 10.214, 5.81], [3.318, 1.574, 5.552], [5.481, 2.404, 7.336], [0.291, 1.24, 11.596], [7.344, 0.332, 14.159], [8.514, 4.124, 5.937], [2.205, 0.518, 9.943], [6.064, 8.851, 5.186], [6.062, 3.982, 10.967], [7.065, 7.592, 12.39], [1.253, 4.799, 7.647], [1.837, 7.278, 10.952], [6.354, 2.341, 22.103], [0.998, 0.798, 18.27], [7.819, 2.339, 23.495], [7.876, 0.515, 19.526], [10.112, 5.599, 18.27], [1.101, 5.842, 22.106], [1.101, 9.346, 22.103], [1.104, 2.345, 22.112], [9.077, 9.355, 21.905], [3.865, 7.595, 23.862], [7.71, 3.907, 19.979], [8.71, 6.435, 14.52], [5.064, 7.513, 20.27], [6.671, 4.087, 23.925], [3.828, 9.356, 21.906], [3.662, 2.247, 19.818], [4.927, 0.648, 20.334], [3.863, 4.093, 23.872], [5.241, 7.59, 22.396], [7.824, 5.838, 23.494], [7.028, 7.337, 16.438], [1.426, 7.594, 23.915], [9.079, 2.342, 21.913], [5.235, 0.592, 22.395], [8.834, 5.775, 19.804], [1.894, 1.352, 13.515], [7.119, 1.702, 15.102], [10.485, 0.595, 22.397], [4.883, 2.56, 18.279], [6.199, 7.426, 18.229], [4.012, 9.353, 19.738], [6.676, 7.59, 23.921], [3.57, 5.922, 19.761], [3.872, 2.758, 16.491], [7.824, 9.343, 23.492], [6.211, 4.07, 18.619], [10.337, 0.675, 20.28], [4.157, 1.09, 15.716], [2.573, 5.842, 23.492], [6.351, 9.341, 22.106], [2.572, 2.343, 23.5], [9.111, 4.094, 23.869], [10.247, 4.138, 20.289], [1.42, 0.592, 23.924], [2.598, 0.398, 19.401], [4.987, 5.744, 18.281], [1.132, 4.615, 13.326], [10.204, 7.503, 20.213], [9.11, 0.591, 23.87], [10.013, 7.63, 16.652], [5.011, 4.098, 20.284], [9.017, 9.433, 19.797], [6.668, 0.592, 23.921], [0.279, 5.053, 15.681], [3.862, 0.595, 23.868], [1.423, 4.096, 23.927], [10.488, 7.595, 22.393], [8.867, 2.202, 19.781], [8.969, 5.995, 16.404], [10.487, 4.091, 22.401], [2.659, 3.883, 15.491], [9.078, 5.844, 21.909], [9.116, 7.596, 23.862], [3.831, 5.84, 21.909], [2.572, 9.346, 23.49], [3.828, 2.347, 21.914], [5.236, 4.088, 22.4], [2.182, 5.72, 18.237], [6.352, 5.838, 22.11], [1.067, 4.1, 18.676], [2.619, 7.844, 19.571], [10.25, 2.417, 18.291], [2.649, 6.287, 14.622], [2.337, 2.545, 18.001], [7.306, 8.001, 14.504], [5.038, 9.005, 18.092], [8.312, 9.846, 15.025], [0.398, 1.179, 13.202], [0.856, 7.448, 18.369], [9.617, 4.417, 13.708], [0.01, 10.279, 13.624], [2.485, 4.032, 20.101], [5.795, 3.622, 16.113], [3.709, 8.595, 13.431], [1.343, 0.346, 16.381], [7.198, 2.946, 16.043], [2.854, 10.428, 14.689], [10.0, 2.261, 13.752], [5.382, 8.959, 11.853], [10.356, 9.575, 18.244], [10.351, 9.475, 15.662], [7.592, 5.561, 18.107], [7.804, 7.798, 19.43], [8.202, 3.957, 15.499]]}, "structure_after_r2SCAN": {"cell_angstrom": [10.5, 10.5, 29.0], "elements": "O O O O Si O Si O O O O O Si O O Si Si Si O Si Si O O O Si O Si O O Si O O O Si O O O O O Si Si O O Si O O O O O Si Si O O O O O O Si Si O Si O O O Si Si O O Si O O Si O Hf Hf O O O O O O O O O O O O Hf O O Hf Hf O O O Hf Hf O O Hf O Hf Hf O Hf Hf Hf Hf O O Hf O Hf O O O O O O O O O O Hf O O O O Hf Hf Hf Hf O O O O Hf O Hf O O Hf O O O O Lu O O P Lu Lu O O O O O P Lu O Lu O Lu O O O", "tags": "0100111100100001010001101111000100100000111011001000101111110001101011012121122222111221122212221112111211211122221211112111212221121222222121111111111111111111111111", "positions_angstrom": [[7.958, 3.794, 7.434], [6.253, 8.664, 9.788], [5.118, 6.359, 5.134], [9.864, 5.05, 5.883], [2.922, 9.621, 9.378], [0.791, 2.796, 9.513], [3.152, 4.242, 10.711], [8.235, 0.671, 12.635], [9.252, 0.925, 7.585], [0.346, 1.408, 5.452], [4.613, 4.205, 11.362], [6.62, 9.999, 7.448], [1.799, 3.466, 8.396], [5.679, 4.941, 7.223], [5.818, 0.955, 5.275], [2.81, 7.621, 13.783], [1.825, 1.175, 6.13], [2.342, 4.843, 14.706], [1.164, 7.209, 6.341], [4.845, 2.131, 5.825], [5.746, 4.946, 5.59], [6.299, 3.551, 9.455], [6.965, 2.712, 11.692], [1.703, 10.051, 6.135], [1.542, 1.807, 10.587], [6.605, 9.671, 13.954], [8.097, 6.234, 11.572], [6.769, 5.365, 11.293], [5.318, 7.782, 7.463], [0.31, 5.913, 6.915], [3.46, 8.271, 5.789], [2.528, 2.86, 11.288], [8.858, 8.914, 8.614], [5.643, 9.071, 8.397], [2.995, 8.437, 10.511], [2.117, 8.838, 8.214], [7.311, 4.863, 5.125], [4.976, 3.59, 5.074], [1.847, 2.175, 7.418], [2.095, 8.552, 6.615], [9.602, 7.512, 9.244], [2.207, 8.523, 14.978], [5.847, 0.339, 11.479], [9.296, 1.217, 5.956], [9.275, 5.287, 12.023], [3.193, 3.888, 9.084], [4.357, 10.012, 8.715], [9.771, 6.56, 7.94], [8.468, 6.932, 10.157], [6.4, 3.652, 7.907], [5.002, 7.804, 5.863], [8.697, 2.614, 5.38], [0.511, 7.593, 10.095], [8.28, 0.032, 5.406], [7.974, 0.745, 9.923], [8.243, 2.506, 17.423], [2.467, 5.744, 10.692], [8.409, 10.454, 8.615], [7.217, 1.121, 11.432], [1.736, 7.438, 12.546], [6.719, 10.214, 5.81], [3.318, 1.574, 5.552], [5.481, 2.404, 7.336], [0.53, 1.197, 11.685], [7.841, 0.209, 14.169], [8.514, 4.124, 5.937], [2.227, 0.494, 9.872], [6.064, 8.851, 5.186], [6.16, 3.936, 11.001], [7.469, 7.446, 12.493], [1.253, 4.799, 7.647], [1.89, 7.257, 10.95], [7.233, 2.117, 22.15], [1.811, 0.62, 18.296], [8.698, 2.114, 23.543], [8.746, 0.312, 19.576], [10.923, 5.384, 18.277], [1.98, 5.617, 22.154], [1.98, 9.122, 22.15], [1.982, 2.12, 22.16], [9.956, 9.13, 21.953], [4.744, 7.371, 23.909], [8.571, 3.672, 19.975], [9.412, 6.39, 14.533], [5.918, 7.295, 20.318], [7.55, 3.862, 23.972], [4.707, 9.131, 21.954], [4.528, 2.03, 19.838], [5.772, 0.439, 20.37], [4.742, 3.869, 23.92], [6.12, 7.365, 22.444], [8.702, 5.614, 23.542], [7.816, 7.16, 16.52], [2.305, 7.37, 23.962], [9.958, 2.118, 21.961], [6.114, 0.367, 22.442], [9.688, 5.563, 19.845], [2.359, 1.344, 13.441], [7.705, 1.615, 15.057], [11.364, 0.37, 22.445], [5.65, 2.402, 18.246], [7.024, 7.223, 18.341], [4.84, 9.149, 19.783], [7.555, 7.365, 23.968], [4.4, 5.714, 19.812], [4.57, 2.686, 16.471], [8.702, 9.119, 23.539], [7.03, 3.863, 18.648], [11.217, 0.452, 20.328], [4.724, 1.058, 15.59], [3.452, 5.617, 23.539], [7.229, 9.116, 22.154], [3.451, 2.118, 23.548], [9.99, 3.869, 23.916], [11.105, 3.944, 20.346], [2.298, 0.367, 23.972], [3.461, 0.186, 19.36], [5.803, 5.538, 18.342], [1.76, 4.479, 13.262], [11.074, 7.283, 20.249], [9.989, 0.366, 23.918], [10.731, 7.481, 16.732], [5.884, 3.843, 20.33], [9.874, 9.224, 19.856], [7.547, 0.367, 23.968], [0.956, 4.96, 15.62], [4.74, 0.37, 23.916], [2.302, 3.871, 23.974], [11.367, 7.37, 22.441], [9.73, 1.988, 19.878], [9.694, 5.873, 16.431], [11.366, 3.867, 22.448], [3.364, 3.848, 15.468], [9.957, 5.62, 21.957], [9.994, 7.371, 23.91], [4.71, 5.615, 21.956], [3.451, 9.122, 23.538], [4.707, 2.122, 21.962], [6.114, 3.864, 22.448], [3.009, 5.51, 18.283], [7.231, 5.613, 22.157], [1.892, 3.901, 18.734], [3.459, 7.628, 19.615], [11.055, 2.221, 18.361], [3.22, 6.226, 14.476], [3.118, 2.359, 18.007], [7.897, 7.85, 14.572], [5.871, 8.8, 18.148], [8.863, 9.748, 15.011], [0.844, 1.151, 13.262], [1.682, 7.243, 18.38], [10.21, 4.41, 13.655], [0.542, 10.242, 13.728], [3.341, 3.814, 20.134], [6.468, 3.547, 16.082], [4.057, 8.55, 13.264], [1.971, 0.25, 16.366], [7.858, 2.856, 15.98], [3.333, 10.41, 14.616], [10.477, 2.222, 13.874], [5.793, 8.824, 11.954], [11.187, 9.382, 18.281], [10.914, 9.372, 15.765], [8.393, 5.396, 18.191], [8.657, 7.602, 19.508], [8.839, 3.883, 15.43]]}, "run_times": ["melt and quench of 2 cells with the learned potential PET-MAD, 64 runs (166 atoms): 4,031 to 7,036 s each on 4 vCPUs (AMD EPYC).", "r²SCAN relaxation, 126 runs (166 atoms): 109 to 1,159 s each on 16 vCPUs (AMD EPYC, Intel Xeon).", "HSE06 single point, 4 runs (166 atoms): 487 to 1,197 s each on 16 vCPUs (AMD EPYC, Intel Xeon)."]}